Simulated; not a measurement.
{"formula": "Ti3Pd2Zn2", "space_group": "R-3m", "property": "relaxed structure and formation energy", "method": {"name": "r²SCAN", "program": "dft", "known_error": "On alloys and other crystals with few anions or none in our tests, it missed measured formation enthalpies by 0.05 eV per atom and volumes by 1.5% on average. Its competing phases and elements may have used any of our builds. Put on one zero, their energies agreed within 0.13 meV per atom in nine of ten, but about one magnetic run in fifty ended in another state."}, "notes": ["A learned potential took the relaxation's first steps, and DFT finished it. No distortion of lower symmetry was looked for, except any that an order of spins or orbitals brings, so the crystal may be unstable against one.", "The hull is built from a list of measured and predicted phases of these elements, in the same method. Most of those were relaxed by a learned potential and then loosely by DFT, which in a few left the potential's cell as it was.", "In our tests the cohesive energies of 22 transition metals missed by 0.4 eV per atom on average, and a compound carries its elements' errors in proportion.", "The states at the Fermi level are averaged over about 0.1 eV.", "A label such as Ti1 counts that element's sites, in the structure's order.", "The formation energy is relative to ω-Ti (lower in r²SCAN than its usual form), fcc Pd (ferromagnetic in r²SCAN, unlike the real metal; the moments lower that metal by about 10 meV per Pd atom) and hcp Zn.", "Our list of phases has no other structure of this formula, so none was compared."], "caution": "Some of these results are doubtful; see the notes after them.", "values": {"formation_energy_eV_per_atom": -0.401, "energy_above_hull_meV_per_atom": 70, "cohesive_energy_eV_per_atom": 4.0, "band_gap_eV": 0.0, "states_at_fermi_level_per_eV_per_atom": 0.58, "unenhanced_sommerfeld_coefficient_mJ_per_K2_per_mol_of_atoms": 1.36, "density_g_per_cm3": 7.69, "volume_Å3_per_atom": 15.02, "magnetic_order": "antiferromagnetic", "kind_of_order_is_decided_in_this_method": true, "net_moment_μB_per_formula_unit": 0.0, "dimensions_of_bonding": 3, "is_polar": false, "nearest_neighbours_Å": {"Ti–Ti": 2.54, "Pd–Zn": 2.63}, "neighbours": {"Ti1": "2 Ti at 2.54 Å, 6 Zn at 2.73 Å and 6 Pd at 3.06 Å", "Ti2": "4 Ti (1 at 2.54 and 3 at 2.81 Å), 6 Pd (3 at 2.67 and 3 at 3.25 Å) and 4 Zn (1 at 2.74 and 3 at 2.97 Å)", "Pd": "4 Zn (3 at 2.63 and 1 at 2.71 Å), 9 Ti (3 at 2.67, 3 at 3.06 and 3 at 3.25 Å) and 1 Pd at 2.87 Å", "Zn": "4 Pd (3 at 2.63 and 1 at 2.71 Å) and 7 Ti (3 at 2.73, 1 at 2.74 and 3 at 2.97 Å)"}, "shortest_distances_of_other_pairs_Å": {"Zn–Zn": 3.24}, "lowest_mixture_of_other_formulas": [{"formula": "TiPdZn", "space_group": "P6_3/mmc", "share_of_atoms": 0.643, "formation_energy_eV_per_atom": -0.524, "structure_is_by_analogy": true}, {"formula": "Ti2Pd", "space_group": "I4/mmm", "share_of_atoms": 0.214, "formation_energy_eV_per_atom": -0.453, "structure_is_from": "the Materials Project"}, {"formula": "TiZn", "space_group": "P4/mmm", "share_of_atoms": 0.143, "formation_energy_eV_per_atom": -0.263, "structure_is_by_analogy": true}], "energy_above_that_mixture_meV_per_atom": 70}, "structure": {"cell": {"a": 4.395, "c": 18.855}, "sites": [["Ti", "3a", 0, 0, 0], ["Ti", "6c", 0, 0, 0.1347], ["Pd", "6c", 0, 0, 0.424], ["Zn", "6c", 0, 0, 0.2801]], "relaxed_in": "r²SCAN", "before_relaxation": {"source": "a calculated one from the Alexandria database", "space_group": "R-3m", "cell": {"a": 4.421, "c": 18.985}, "sites": [["Ti", "3a", 0, 0, 0], ["Ti", "6c", 0, 0, 0.132], ["Pd", "6c", 0, 0, 0.4248], ["Zn", "6c", 0, 0, 0.2795]]}}, "notes_on_the_results": {"notes": ["Only some starts reach its moments, and DFT often gives such a metal moments that the real one lacks, so this one's may not be real.", "In its magnetic order, a distortion strains the crystal by up to 0.4% and shifts atoms by up to 0.02 Å, which is averaged out in the structure that is given."]}, "run_times": {"relaxation_and_ground_state": ["The learned potential PET-MAD, first guess at the structure, which DFT may not use (7 atoms): 11 s on 4 vCPUs (AMD EPYC).", "r²SCAN single point, 12 runs: from 6 s (7 atoms, 108 k-points, spin-polarised) to 24 s (7 atoms, 864 k-points, spin-polarised) on 4 vCPUs (AMD EPYC), summing to 2.9 min.", "r²SCAN single point, 7 runs (14 atoms, spin-polarised): from 9 s to 32 s (both of those: 432 k-points) on 16 vCPUs (AMD EPYC), summing to 2.0 min.", "r²SCAN relaxation, 8 runs (spin-polarised): from 12 s (7 atoms, 392 k-points, 5 steps) to 49 s (14 atoms, 200 k-points, 7 steps) on 16 vCPUs (AMD EPYC), summing to 2.9 min.", "r²SCAN single point with band energies (14 atoms, 432 k-points, bands at 321 k-points, spin-polarised): 36 s on 16 vCPUs (AMD EPYC).", "Together these used 1.7 vCPU-hours."]}}